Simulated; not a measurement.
{"formula": "Mn3Pd12Ga", "space_group": "P4/mmm", "property": "Bader charges", "method": {"name": "r²SCAN, with Bader's analysis of the density", "program": "our DFT code", "known_error": "In our tests on over 100 crystals, our DFT code's and VASP's mean charges of an element differed by 0.01 e in the median, and by about 0.3 e at most, in perchlorates, where our DFT code's match a calculation with all the electrons."}, "notes": ["Sites are numbered by element in the order of the structure's list, and are given only where an element's atoms differ by 0.05 e or more.", "A Bader charge is not an oxidation state: in a salt it's usually smaller, and in an alloy it also counts how the atoms share the space.", "Our own script averages the atoms' charges, and gives any maximum of the density on a bond between two like atoms of a non-metal or metalloid to those atoms.", "Electrons between the atoms, as in an electride, count as an atom's unless the density has a maximum there.", "The remaining notes are on the crystal's structure and ground state.", "r²SCAN can give a metal moments that are too large, or that the real one lacks, and can choose the wrong order."], "structure": {"cell": {"a": 3.904, "c": 15.531}, "sites": [["Mn", "1a", 0, 0, 0], ["Mn", "2g", 0, 0, 0.2517], ["Pd", "1c", 0.5, 0.5, 0], ["Pd", "1d", 0.5, 0.5, 0.5], ["Pd", "2h", 0.5, 0.5, 0.2506], ["Pd", "4i", 0, 0.5, 0.1254], ["Pd", "4i", 0, 0.5, 0.3768], ["Ga", "1b", 0, 0, 0.5]], "relaxed_in": "r²SCAN", "starting_structure": "a calculated one from the Alexandria database"}, "values": {"mean_charges_e": {"Mn": 0.97, "Pd": -0.3, "Ga": 0.69}, "charges_of_unlike_sites_e": {"Pd1": -0.32, "Pd2": -0.22, "Pd3": -0.32, "Pd4": -0.32, "Pd5": -0.28}, "mean_basin_volumes_Å3": {"Mn": 10.8, "Pd": 16.0, "Ga": 11.9}}, "ground_state": {"method": "r²SCAN", "program": "our DFT code", "energy_above_hull_meV_per_atom": 17, "magnetic_order": "ferromagnetic"}, "run_times": {"this_property": ["Our DFT code, r²SCAN single point with Bader charges (16 atoms, 1,152 k-points, spin-polarised): 5.2 min on 16 vCPUs (Intel Xeon)."]}}